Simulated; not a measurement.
{"formula": "Ba3Er4O9", "space_group": "R32", "property": "refractive index and optical absorption", "method": {"name": "r²SCAN by independent particles, moved to HSE06's gap, without excitons, local fields, phonons or spin–orbit coupling", "program": "our DFT code"}, "notes": ["The 4f electrons of Er are held in the core, so every transition from or to them is missing, and the real crystal can absorb light below these onsets.", "The remaining notes are on the crystal's structure and ground state.", "A measured crystal that otherwise matches it is reported with a distortion to a lower symmetry, which the calculated one lacks.", "Er is calculated as trivalent, with its 4f electrons held in the core, so their moment and levels are left out. Its PAW file is pslibrary's, regenerated with an added f projector that was set by agreement with VASP.", "The gap in r²SCAN is usually too narrow, but the 4f levels that are left out, above all Pr's and Tb's, can really lie inside a wide gap, and make the real one narrower still."], "values": {"refractive_index_at_long_wavelengths": 1.93, "electronic_permittivity": 3.74, "refractive_index_at_589_nm": 1.97, "refractive_index_at_589_nm_by_polarisation": {"across c": 1.96, "along c": 1.99}, "birefringence_at_long_wavelengths": 0.029, "birefringence_at_589_nm": 0.034, "abbe_number": 37, "onset_of_direct_absorption_at_1_per_μm_eV": 4.91, "onset_above_band_gap_eV": 0.15, "onset_of_direct_absorption_at_10_per_μm_eV": 5.14, "direct_absorption_at_589_nm_per_μm": 0, "efficiency_of_an_ideal_solar_cell_0.5_μm_thick_by_direct_absorption_percent": 0.0}, "structure": {"cell": {"a": 6.041, "c": 25.128}, "sites": [["Ba", "3a", 0, 0, 0], ["Ba", "6c", 0, 0, 0.4177], ["Er", "6c", 0, 0, 0.1569], ["Er", "6c", 0, 0, 0.2819], ["O", "9d", 0.5569, 0, 0], ["O", "18f", 0.0132, 0.4536, 0.4438]], "relaxed_in": "r²SCAN", "starting_structure": "a measured one from the Crystallography Open Database"}, "ground_state": {"method": "r²SCAN", "program": "our DFT code", "energy_above_hull_meV_per_atom": 11, "magnetic_order_without_4f_moments": "none"}, "notes_on_the_results": {"notes": ["Every transition is moved up by 0.90 eV, which makes the least direct gap 4.76 eV, as in HSE06. That is also its band gap.", "The transition across r²SCAN's least direct gap, at Γ, is weak: its Kane energy 2|p|²/m is 0.87 eV, as a mean over polarisations (0.00 across c and 2.6 along c). The first transition at that point whose mean Kane energy is 1 eV or more lies 1.45 eV higher.", "Some polarisation reaches 1 per μm at 4.78 eV, and at 5.01 eV all of them do, a spread of 0.23 eV. By axis, it is first reached at 5.01 eV across c and 4.78 eV along c.", "Up to 12 eV, the mean ε₂, smoothed, has peaks of 0.99 at 5.3 eV, 4.8 at 7.4 eV, 4.6 at 8.4 eV and 4.7 at 9.7 eV.", "The onsets share the error of HSE06's gap. In our tests on crystals other than halides to which it gave 4 to 6 eV, HSE06 missed 14 measured band gaps by 0.4 eV on average, nearly always too narrow, and 28 edges of absorption by as much, either way.", "The remaining notes are on the crystal's structure and ground state.", "The crystal's relaxation began in space group R3 with 16 atoms in the primitive cell, and ended within 0.03 Å of the higher symmetry of space group R32."], "on_the_method": {"known_error": "We have no test with 4f electrons held in the core, and in our tests on 54 other crystals with direct gaps over 1.2 eV, it missed the refractive index measured below the gap by 3% on average."}}, "run_times": {"this_property": ["Our DFT code, HSE06 single point with band energies (16 atoms, 25 k-points, bands at 7 k-points): 3.0 min on 16 vCPUs (AMD EPYC).", "Our DFT code, r²SCAN single point with independent-particle optics, 2 runs (16 atoms, 81 k-points): 32 s (1 k-point for the optics, 65 empty bands) and 6.7 min (89 empty bands) on 4 vCPUs (AMD EPYC).", "Together these used 78 vCPU-minutes."]}}